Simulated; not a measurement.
{"formula": "K3Y2InS6", "space_group": "C2/m", "property": "effective masses", "method": {"name": "r²SCAN+rVV10 without spin–orbit coupling or phonons, as the bare bands' conductivity masses, averaged over each edge's carriers at 300 K", "program": "The DFT code and BoltzTraP2 26.3.1", "known_error": "In our tests against HSE06 with spin–orbit coupling, r²SCAN's mean masses were 8% off for the electrons of 12 semiconductors and 13% off for the holes of nine, which were mostly too light."}, "notes": ["A carrier's mass is the harmonic mean over directions.", "The distance to the next band is the least at one k-point, among the states within 0.1 eV of the edge.", "Spin–orbit coupling on its heavy atoms can change the masses markedly.", "Coordinates of k are in the reciprocal axes of the conventional cell.", "The remaining notes are on the crystal's structure and ground state.", "The gap in r²SCAN+rVV10 is typically 20 to 30% too narrow, by our tests."], "values": {"electron_mass_mₑ": 0.74, "electron_masses_by_direction_mₑ": {"along a": 0.5, "along b": 0.5, "normal to the ab plane": 27}, "electron_density_of_states_mass_mₑ": 2.2, "effective_density_of_conduction_states_at_300_K_per_cm3": 8.3e+19, "conduction_bottom_at": "near k = (0.34, 1, −0.35)", "distance_to_the_next_conduction_band_eV": 0.9, "hole_mass_mₑ": 1.5, "hole_masses_by_direction_mₑ": {"along a": 1.1, "along b": 1.2, "normal to the ab plane": 4.5}, "hole_density_of_states_mass_mₑ": 2.4, "effective_density_of_valence_states_at_300_K_per_cm3": 9.2e+19, "valence_top_at": "Γ", "distance_to_the_next_valence_band_eV": 0.0}, "structure": {"cell": {"a": 6.89, "b": 11.935, "c": 7.635, "beta": 107.52}, "sites": [["K", "2a", 0, 0, 0], ["K", "4g", 0, 0.3324, 0], ["Y", "4h", 0, 0.1665, 0.5], ["In", "2d", 0, 0.5, 0.5], ["S", "4i", 0.2422, 0, 0.703], ["S", "8j", 0.2304, 0.3372, 0.7027]], "relaxed_in": "r²SCAN+rVV10", "starting_structure": "a calculated one from the Alexandria database"}, "ground_state": {"method": "r²SCAN+rVV10", "program": "dft", "energy_above_hull_meV_per_atom": 27, "magnetic_order": "none"}, "notes_on_the_results": {"notes": ["Two bands meet at the valence top, to within 5 meV."]}, "run_times": {"this_property": ["r²SCAN+rVV10 single point with band energies, 6 runs (12 atoms, 40 k-points): from 6 s (bands at 295 k-points) to 21 s (bands at 320 k-points) on 16 vCPUs, summing to 63 s.", "r²SCAN+rVV10 single point with band energies (12 atoms, 40 k-points, bands at 1 k-point): 10 s on 4 vCPUs (Intel Xeon).", "BoltzTraP2, band interpolation and Boltzmann transport (12 atoms, 6 bands, 664 irreducible k-points): 22 s on 4 vCPUs (AMD EPYC).", "Together these used 19 vCPU-minutes."]}}